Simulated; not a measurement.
{"formula": "Ga3AlN4", "space_group": "Cm", "property": "self-trapping of a carrier as a small polaron", "of": {"carrier": "electron"}, "method": {"name": "r²SCAN supercell at one k-point, searched from several distortions in PBEsol, with the carrier's self-interaction avoided by taking its energy from an orbital of the distorted, neutral cell and its forces from a run with a twentieth of it", "program": "VASP 6.6.1, with our DFT code for the permittivities", "known_error": "In 34 cases in oxides and halides, of which only three were free holes, it agreed with measurement on whether a carrier traps itself."}, "notes": ["A starting distortion around a single atom was calculated for Ga, and for no other element.", "Only a few of the crystal's bonds and sites were distorted, so a trap elsewhere isn't ruled out.", "The remaining notes are on the crystal's structure and ground state.", "The gap in r²SCAN is typically 20 to 30% too narrow, by our tests."], "caution": "Some of these results are doubtful; see the notes after them.", "structure": {"cell": {"a": 11.647, "b": 3.164, "c": 5.477, "beta": 118.05}, "sites": [["Ga", "2a", 0, 0, 0], ["Ga", "2a", 0.2487, 0, 0.5817], ["Ga", "2a", 0.498, 0, 0.4964], ["Al", "2a", 0.7482, 0, 0.0808], ["N", "2a", 0.1908, 0, 0.1837], ["N", "2a", 0.4379, 0, 0.7712], ["N", "2a", 0.6879, 0, 0.6937], ["N", "2a", 0.9332, 0, 0.2651]], "relaxed_in": "r²SCAN", "starting_structure": "an ordered model of a disordered alloy, made by putting other elements into a structure from the Materials Project or the Crystallography Open Database and relaxing it with the learned potential PET-OMat"}, "values": {"trapping_energy_eV": 0.0}, "ground_state": {"method": "r²SCAN", "program": "our DFT code", "energy_above_hull_meV_per_atom": 4, "magnetic_order": "none"}, "notes_on_the_results": {"notes": ["The supercell has 72 atoms, and its images lie 9.5 Å apart. In that cell, at one mean-value k-point, away from Γ, VASP relaxed four starting distortions with PBEsol, in which none bound the electron, and then the likeliest of them with r²SCAN. In r²SCAN, at that k-point, the undistorted cell's lowest empty orbital is 65% on N and 32% on Ga, counting only what lies within spheres about the atoms, which would miss much of it if it is s-like.", "No self-trapped electron was found. From the likeliest starting structure it spread too far to count as localised in both functionals, even when the forces that it exerts on the atoms were artificially increased. So the trapping energy is given as 0. A large polaron, wider than the cell, isn't ruled out.", "Another form of this crystal is 1 meV per atom lower, so this one may be unstable to a distortion that this supercell can't hold."]}, "run_times": {"this_property": ["Our DFT code, r²SCAN single point (8 atoms, 120 k-points): 7 s on 4 vCPUs (AMD EPYC).", "Our DFT code, r²SCAN DFPT Γ-point phonons, permittivity and Born charges with their ground state (8 atoms, 200 k-points, further k-points of its own for the field's response): 19 s on 16 vCPUs (AMD EPYC).", "pydefect, finite-size charge corrections: 2 s on 4 vCPUs (Intel Xeon)."]}}